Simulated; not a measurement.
{"subject": "Diffusion of one Os adatom on monolayer WSe₂", "series": ["Adatoms on monolayer WSe₂, in which the adatom changes", "Os adatoms on free-standing monolayers, in which the monolayer changes"], "substrate": "The cell has W₁₆Se₃₂ and one adatom, in 13.20 × 13.20 Å at 60°, and is 18.8 Å high. The sheet is free-standing, with no atom held, and its unstrained r²SCAN+rVV10 lattice constant is 3.299 Å. The clean slab was relaxed in each semilocal method, also from one random shake, which found nothing lower by over 0.02 eV.", "method": {"r²SCAN+rVV10": "Plane-wave PAW in the DFT code, with a cutoff of 570 eV (the middle of a smooth one), 2 × 2 k-points centred on Γ, Gaussian smearing of 0.01 eV extrapolated to zero, and a dipole correction. Spin is collinear, with a free moment. Each site and saddle is converged to 0.03 eV/Å on DFT's own forces, and each saddle's DFT curvature along its path is negative or nearly zero, unless a doubt says otherwise. Forces had an SCF tolerance of 1e-6 eV an atom, which is looser than the default. Each energy had the default, and the program's search for lower electronic states.", "rev-vdW-DF2": "Converged in the same way at its own lattice constant (+0.2%), with a cutoff of 420 eV. Its points began at r²SCAN+rVV10's, and it had no search of its own for other sites or paths.", "PBEsol": "Converged in the same way at its own lattice constant (-0.9%), with a cutoff of 420 eV. r²SCAN+rVV10's points didn't give its barriers, so it had a search of its own, from those paths.", "HSE06+D3(BJ)": "Single points on r²SCAN+rVV10's structures, at 420 eV, with the search for lower electronic states. D3 has its published weights, under which its coefficients can jump along a path, so the barriers are HSE06's without it. Only each route's highest saddle was repeated.", "search": "The learned potential PET-MAD-S v1.6.0 and then PET-OMat-S v1.0.0, corrected to this case's 34 r²SCAN+rVV10 points, proposed the structures. From 6 unlike places it found 3 sites and traced 2 paths between sites. Exchange with the surface's atoms isn't covered. Every energy here is DFT's, but which sites a saddle joins, and the stability of each point in other directions, rest on that corrected potential.", "left_out": "The energies have no zero-point or thermal part, and no spin–orbit coupling. The cell is neutral, and the surface has no defects but those named."}, "known_errors": ["Against 87 measured barriers on flat faces, mostly of metals, r²SCAN+rVV10's median error is 26% (0.08 eV), more often too high than too low, which misses our mark of 20%. Between cases that share an adatom or a substrate and differ by over 0.1 eV, it has the right order in 169 of 186 pairs, with a mean error of 47% of the mean difference. The measurements have errors too, and those of different laboratories sometimes differ severalfold. Only 9 of them aren't on metals (Ge(001), Si(001), TiO2(110), graphene), and there the median error is 31% (0.09 eV), or 26% in PBEsol.", "Against 26 measured adsorption energies of metal atoms, nearly all on metals, r²SCAN+rVV10's median error is 26% (0.53 eV; always guessing the measured median gives 15%), and it binds too strongly in 21. That misses our mark of 10%.", "A harder search from other starts, begun on another potential, was made for 10 random cases of this sort. It changed 1 of 8 barriers by over 0.03 eV (+0.03 eV), and 1 more had a value in only one of the searches. Rearranged structures are only met by chance, and it met one over 0.1 eV below the usual search's lowest in none of those cases. In one its lowest site was 0.4 eV (15%) higher.", "In 5 random cases on sheets, a wider cell changed barriers by a mean of 0.01 eV (2% of their mean size) and at most 0.02 eV, and adsorption energies by a mean of 0.03 eV (1% of their mean size) and at most 0.08 eV. In 1 case the larger cell gave no barrier."], "meanings": "An adsorption energy is from the clean slab and the free atom, and is negative where the atom binds. A barrier for hopping is the highest saddle on the lowest route that was found from the adatom's lowest site to a copy of it, less that site's energy. A structure counts as rearranged, and not as a site, if an atom of the slab has left its place, or if the adatom lies over 2 Å below where it would touch the slab from above (by covalent radii).", "doubts": ["Some of these results are doubtful; see the notes after them."], "energies_eV": {"barrier for hopping, in the easiest direction": {"r²SCAN+rVV10": 1.058, "rev-vdW-DF2": 1.382, "PBEsol": 1.629, "HSE06": 0.922}, "adsorption energy": {"r²SCAN+rVV10": -2.104, "rev-vdW-DF2": -2.355, "PBEsol": -3.01, "HSE06+D3(BJ)": -2.135}, "adsorption energy in the rearranged structure": {"r²SCAN+rVV10": -2.717}}, "agreement_between_methods": ["The barrier for hopping spans 0.707 eV among these 4 methods, or 57% of their mean size.", "The adsorption energy spans 0.906 eV among these 4 methods, or 38% of their mean size.", "They agree on the sign of each energy that more than one of them gives."], "rates_per_second": {"about": "At 25, 100, 250 and 400 °C, for crossing one copy of that saddle from the site that its barrier counts from, by transition-state theory with no tunnelling or recrossing. Every method takes r²SCAN+rVV10's prefactors, which treat the adatom alone, on a held slab, as a quantum harmonic oscillator. The prefactors haven't been checked against measurements, and an error of 0.1 eV in a barrier changes a rate 49-fold at 25 °C and 5.6-fold at 400 °C.", "hopping, in the easiest direction": {"prefactor": "2.5e13, 2.5e13, 2.4e13, 2.4e13 (from vibrations of 4.1, 4.1 and 4.3 THz at the site, and 1.3 and 2.4 THz across the saddle)", "r²SCAN+rVV10": "3.3e-5, 1.3e-1, 1.6e3, 2.9e5", "rev-vdW-DF2": "1.1e-10, 5.3e-6, 1.2e0, 1.1e3", "PBEsol": "7.3e-15, 2.5e-9, 4.9e-3, 1.5e1", "HSE06": "6.5e-3, 8.7e0, 3.2e4, 3.0e6", "fastest_over_slowest": "8.9e11, 3.5e9, 6.5e6, 2.0e5"}}, "routes_in_r²SCAN+rVV10": {"barrier for hopping, in the easiest direction": "Routes of this height span the whole plane. On the corrected potential one of them has 1 move, of 3.3 Å, and advances by (3.3, 0.0) Å."}, "sites_and_saddles_in_r²SCAN+rVV10": {"lowest site": {"place": "the site above W", "nearest_neighbours_A": "3 Se at 2.34, 1 W at 2.67", "height_over_the_clean_slab's_outermost_atom_A": 1.11, "most_displaced_atom_of_the_slab": "Se, by 0.26 Å", "adatom's_Bader_charge_e": 0.07, "adatom's_Hirshfeld_moment_muB": 1.31, "cell's_moment_muB": 2.0, "highest_filled_and_lowest_empty_level_at_the_sampled_k_points_from_the_vacuum_eV": {"r²SCAN+rVV10": [-4.93, -3.94], "HSE06+D3(BJ)": [-5.05, -3.58]}, "atoms_around_the_adatom_A": "Os 0.00 0.00 0.00; Se 0.00 -2.13 -0.97; Se -1.84 1.06 -0.97; Se 1.84 1.06 -0.97; W 0.00 0.00 -2.67; Se -3.31 -1.91 -1.10; Se 3.31 -1.91 -1.10; Se 0.00 3.83 -1.10"}, "saddle of the hop": {"energy_over_the_lowest_site_eV": 1.058, "place": "0.4 Å from a hexagon's centre", "nearest_neighbours_A": "1 Se at 2.58, 1 Se at 2.59, 1 Se at 2.99", "height_over_the_clean_slab's_outermost_atom_A": 1.93, "most_displaced_atom_of_the_slab": "Se, by 0.03 Å", "adatom's_Bader_charge_e": 0.09, "adatom's_Hirshfeld_moment_muB": 3.29, "cell's_moment_muB": 4.0, "highest_filled_and_lowest_empty_level_at_the_sampled_k_points_from_the_vacuum_eV": {"r²SCAN+rVV10": [-4.73, -3.91], "HSE06+D3(BJ)": [-4.82, -3.63]}, "adatom's_rough_share_of_the_motion_along_the_path": 0.94, "atoms_around_the_adatom_A": "Os 0.00 0.00 0.00; Se -1.63 -0.51 -1.93; Se 1.64 -0.51 -1.93; Se 0.01 2.29 -1.92; W 0.01 -1.49 -3.60; Se 0.01 -3.39 -1.92; W -1.65 1.38 -3.61"}, "other site 1": {"energy_over_the_lowest_site_eV": 1.045, "place": "a hexagon's centre", "nearest_neighbours_A": "1 Se at 2.62, 1 Se at 2.68, 1 Se at 2.69", "height_over_the_clean_slab's_outermost_atom_A": 1.91, "most_displaced_atom_of_the_slab": "Se, by 0.05 Å", "adatom's_Bader_charge_e": 0.09, "adatom's_Hirshfeld_moment_muB": 3.26, "cell's_moment_muB": 4.0, "highest_filled_and_lowest_empty_level_at_the_sampled_k_points_from_the_vacuum_eV": {"r²SCAN+rVV10": [-4.71, -3.88]}, "atoms_around_the_adatom_A": "Os 0.00 0.00 0.00; Se -1.56 -0.92 -1.89; Se 0.03 1.88 -1.91; Se 1.66 -0.94 -1.90; W -1.61 0.97 -3.59; W 0.05 -1.91 -3.59; W 1.69 0.96 -3.58"}, "rearranged structure": {"energy_over_the_lowest_site_eV": -0.613, "place": "beneath the surface", "nearest_neighbours_A": "1 W at 2.22", "height_over_the_clean_slab's_outermost_atom_A": -0.34, "most_displaced_atom_of_the_slab": "Se, by 0.72 Å", "adatom's_Bader_charge_e": -0.12, "adatom's_Hirshfeld_moment_muB": 0.0, "highest_filled_and_lowest_empty_level_at_the_sampled_k_points_from_the_vacuum_eV": {"r²SCAN+rVV10": [-5.0, -4.32]}, "atoms_around_the_adatom_A": "Os 0.00 0.00 0.00; W 0.00 -1.41 -1.72; Se -2.24 -0.01 0.73; Se 2.24 -0.01 0.72; Se 0.00 2.72 0.49; W -1.83 1.77 -1.12; W 1.83 1.77 -1.12; Se 0.00 -2.97 0.24; Se -1.73 -0.11 -2.97; Se 1.73 -0.11 -2.97; Se 0.00 2.59 -2.76; W -3.38 -1.11 -1.32; W 3.38 -1.11 -1.32"}}, "in_the_other_searches": {"PBEsol": {"lowest site": {"place": "the site above W", "nearest_neighbours_A": "3 Se at 2.33, 1 W at 2.68", "size_of_the_adatom's_moment_muB": 1.19}, "saddle of the easiest hop": {"place": "0.6 Å from a hexagon's centre", "nearest_neighbours_A": "2 Se at 2.44", "size_of_the_adatom's_moment_muB": 2.91}}}, "clean_surface": {"band_edges_on_a_Γ_centred_3x3_mesh_from_the_vacuum_eV": {"r²SCAN+rVV10": [-5.35, -3.64], "HSE06+D3(BJ)": [-5.48, -3.44]}, "the_same_at_the_k_points_of_the_adatom's_runs,_which_can_miss_the_edges": {"r²SCAN+rVV10": [-5.51, -3.41], "HSE06+D3(BJ)": [-5.66, -3.18]}}, "free_atom": {"moment_muB": {"r²SCAN+rVV10": 4.0, "rev-vdW-DF2": 4.0, "PBEsol": 4.0, "HSE06+D3(BJ)": 4.0}}, "notes_on_the_results": {"doubts": ["The search met a structure in which the atom has gone beneath the surface, or displaced or reacted with its atoms, and which is 0.61 eV lower in r²SCAN+rVV10 and 0.67 eV lower in PBEsol. So any barriers are those of a metastable adatom, and the barrier to that structure, which wasn't calculated, may be lower.", "In r²SCAN+rVV10, rev-vdW-DF2, PBEsol and HSE06+D3(BJ) the spin differs between a site and its saddle. The barrier assumes that it changes freely, and a crossing of the two states elsewhere on the path could lie higher."]}, "run_times": ["r²SCAN+rVV10 scan of a sheet's lattice constant in the DFT code (3 atoms): 15 s on 8 vCPUs (AMD EPYC).", "r²SCAN+rVV10 relaxation of a clean slab (48 atoms): 190 s on 16 vCPUs (AMD EPYC).", "search for sites and paths on the learned potential PET-MAD-S v1.6.0 (49 atoms): 80 s on 8 vCPUs (Intel Xeon).", "r²SCAN+rVV10 single points that steer the search in the DFT code, 6 runs (49 atoms): 14 to 33 s each on one H100.", "search for sites and paths on the learned potential PET-OMat-S v1.0.0, corrected to the DFT points so far, 7 runs (49 atoms): 98 to 397 s each on 8 vCPUs (AMD EPYC, Intel Xeon).", "r²SCAN+rVV10 points that settle a minimum, and its search for lower states, in the DFT code, 3 runs (49 atoms): 45 to 88 s each on one H100.", "r²SCAN+rVV10 points that settle a saddle, and its search for lower states, in the DFT code (49 atoms): 63 s on one H100.", "r²SCAN+rVV10 single point of a clean slab, with the search for lower states, in the DFT code (48 atoms): 533 s on 16 vCPUs (Intel Xeon 6975P-C).", "r²SCAN+rVV10 states of a free atom in the DFT code (1 atoms): 363 s on 8 vCPUs (AMD EPYC).", "r²SCAN+rVV10 single point of a clean slab, for its band edges, in the DFT code (48 atoms): 8 s on one H200.", "r²SCAN+rVV10 single points for the adatom's vibrations in the DFT code, 2 runs (49 atoms): 31 to 36 s each on one H100.", "rev-vdW-DF2 scan of a sheet's lattice constant in the DFT code (3 atoms): 22 s on 8 vCPUs (AMD EPYC).", "rev-vdW-DF2 relaxation of a clean slab, 2 runs (48 atoms): 28 to 226 s each on 16 vCPUs (Intel Xeon).", "rev-vdW-DF2 single point of a clean slab, with the search for lower states, in the DFT code (48 atoms): 161 s on 16 vCPUs (Intel Xeon).", "rev-vdW-DF2 states of a free atom in the DFT code (1 atoms): 43 s on 8 vCPUs (AMD EPYC).", "rev-vdW-DF2 points that settle a minimum, and its search for lower states, in the DFT code (49 atoms): 31 s on one H100.", "rev-vdW-DF2 points that settle a saddle, and its search for lower states, in the DFT code (49 atoms): 40 s on one H100.", "PBEsol scan of a sheet's lattice constant in the DFT code (3 atoms): 18 s on 8 vCPUs (AMD EPYC).", "PBEsol relaxation of a clean slab, 2 runs (48 atoms): 20 to 72 s each on 16 vCPUs (AMD EPYC, Intel Xeon).", "PBEsol single point of a clean slab, with the search for lower states, in the DFT code (48 atoms): 121 s on 16 vCPUs (Intel Xeon).", "PBEsol states of a free atom in the DFT code (1 atoms): 23 s on 8 vCPUs (AMD EPYC).", "PBEsol points that settle a minimum, and its search for lower states, in the DFT code, 3 runs (49 atoms): 28 to 72 s each on one H100.", "PBEsol points that settle a saddle, and its search for lower states, in the DFT code, 2 runs (49 atoms): 80 to 103 s each on one H100.", "PBEsol single points that steer the search in the DFT code, 3 runs (49 atoms): 11 to 22 s each on one H100.", "HSE06+D3(BJ) single point of a clean slab, with the search for lower states, in the DFT code (48 atoms): 1,375 s on 32 vCPUs (AMD EPYC 9755).", "HSE06+D3(BJ) states of a free atom in the DFT code (1 atoms): 183 s on 8 vCPUs (Intel Xeon).", "HSE06+D3(BJ) single point of a clean slab, for its band edges, in the DFT code (48 atoms): 103 s on 32 vCPUs (AMD EPYC 9755).", "HSE06+D3(BJ) single points, with the search for lower states, in the DFT code (49 atoms): 133 s on one H100."]}